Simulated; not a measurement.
{"formula": "Y6CoIn2", "space_group": "Imm2", "property": "plasma frequency and Fermi velocity", "method": {"name": "r²SCAN", "program": "The DFT code and BoltzTraP2 26.3.1", "known_error": "In our tests on 28 metals, its plasma frequencies missed the measured ones by 13% in the median and were mostly too high, most of all in the magnets Fe and FeSn, at 1.7 and 2.6 times the measured."}, "notes": ["BoltzTraP2 interpolated the bands from 520 irreducible k-points. The sums over the Fermi surface are at 300 K, without spin–orbit coupling. The plasma frequency is Drude's, unscreened. All electrons are taken to have one mean free path λ, which isn't calculated. Correlations that make electrons heavier are left out.", "These are the figures of the magnetic order that is given, and can change much with that order.", "The remaining notes are on the crystal's structure and ground state.", "r²SCAN puts the magnetic metals Cr, Fe and Co too low in energy beside many of their compounds, so one that has been made can seem unstable, most of all where that element is among its competing phases.", "r²SCAN can give a metal moments that are too large, or that the real one lacks, and can choose the wrong order."], "caution": "The crystal's structure or ground state is in some doubt; see the notes after the results.", "values": {"plasma_frequency_eV": 0.93, "rms_fermi_velocity_1e5_m_per_s": 1.46, "resistivity_times_mean_free_path_1e-16_ohm_m2": 92.4, "lowest_plasma_frequency_eV": 0.8, "highest_plasma_frequency_eV": 1.03, "resistivity_times_mean_free_path_along_best_axis_1e-16_ohm_m2": 77.9, "resistivity_times_mean_free_path_along_worst_axis_1e-16_ohm_m2": 110, "spin_polarisation_of_current_percent": 80}, "structure": {"cell": {"a": 7.766, "b": 14.797, "c": 8.649}, "sites": [["Y", "2a", 0, 0, 0], ["Y", "2b", 0, 0.5, 0.4384], ["Y", "4c", 0.2249, 0, 0.6081], ["Y", "4d", 0, 0.2105, 0.5334], ["Y", "4d", 0, 0.308, 0.0909], ["Y", "8e", 0.2309, 0.3832, 0.7473], ["Co", "2a", 0, 0, 0.3493], ["Co", "2b", 0, 0.5, 0.9265], ["In", "8e", 0.2075, 0.1683, 0.8617]], "relaxed_in": "r²SCAN", "starting_structure": "a calculated one from the Alexandria database"}, "ground_state": {"method": "r²SCAN", "program": "dft", "energy_above_hull_meV_per_atom": 43, "magnetic_order": "ferrimagnetic", "kind_of_order_is_decided_in_this_method": false}, "notes_on_the_results": {"notes": ["The plasma frequency is 1.03 eV along a, 0.95 along b and 0.80 along c, with a root mean square of 0.93.", "The resistivity times λ is 77.9 × 10⁻¹⁶ Ω m² along a, 94.7 along b and 110 along c, with a harmonic mean of 92.4.", "The mean plasma frequency is 0.88 eV for the majority spin and 0.30 eV for the minority spin, which add in squares. In these sums the two spins have 0.39 and 0.04 states per eV and atom, with root-mean-square velocities of 1.45 and 1.57 × 10⁵ m/s. With one relaxation time, the current's spin polarisation is 80%, in favour of the majority spin.", "The remaining notes are on the crystal's structure and ground state.", "The crystal's relaxation began in space group P-62m with 9 atoms in the primitive cell, and didn't keep that symmetry.", "The magnetic order is undecided, since the runs disagree on how the lowest states rank.", "Against the structure on which the magnetic orders were first compared, the lowest one's relaxation strains the crystal by up to 3.1% and shifts atoms by up to 0.52 Å.", "Relaxed from the crystal's structure, a start with parallel spins ends as low or lower, so the magnetic order is in doubt."]}, "run_times": {"this_property": ["r²SCAN single point with band energies, 7 runs (18 atoms, 200 k-points, spin-polarised): from 97 s (bands at 33 k-points) to 5.5 min (bands at 520 k-points) on 16 vCPUs (AMD EPYC), summing to 27 min.", "BoltzTraP2, band interpolation and Boltzmann transport, 4 runs (18 atoms): from 4 s (19 bands, 33 irreducible k-points) to 7 s (20 bands, 520 irreducible k-points) on 4 vCPUs (AMD EPYC), summing to 21 s.", "Together these used 7.3 vCPU-hours."]}}